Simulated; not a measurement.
{"formula": "Hf2FePtBi2", "space_group": "I-42d", "property": "refractive index and optical absorption", "method": {"name": "r²SCAN by independent particles, moved to HSE06's gap, without excitons, local fields, phonons or spin–orbit coupling", "program": "dft", "known_error": "In our tests on 54 crystals with direct gaps over 1.2 eV, it missed the refractive index measured below the gap by 3% on average, while Abbe numbers were about a quarter too high, and absorption near the edge was often only half the measured."}, "notes": ["If p, d or f levels of Pt and Bi form a band edge, spin–orbit coupling mixes them, which can shrink the spread between polarisations.", "The onsets share the error of HSE06's gap. In our tests on eight compounds of Cr, Fe, Co or Ni without moments, HSE06's gap was always wider than the measured one, by 0.5 to 2.3 eV, about as much as it lay above plain r²SCAN's.", "The remaining notes are on the crystal's structure and ground state.", "r²SCAN puts the magnetic metals Cr, Fe and Co too low in energy beside many of their compounds, so one that has been made can seem unstable, most of all where that element is among its competing phases.", "Without spin–orbit coupling, the gap in r²SCAN of a compound of Pb, Bi or Po can be far wider than the real one, as it is in PbTe and Bi₂Te₃."], "structure": {"cell": {"a": 6.345, "c": 12.552}, "sites": [["Hf", "8d", 0.2452, 0.25, 0.125], ["Fe", "4a", 0, 0, 0], ["Pt", "4b", 0, 0, 0.5], ["Bi", "8d", 0.773, 0.25, 0.125]], "relaxed_in": "r²SCAN", "starting_structure": "a calculated one from the Open Quantum Materials Database"}, "values": {"refractive_index_at_long_wavelengths": 4.36, "electronic_permittivity": 19.0, "refractive_index_at_589_nm": 5.74, "refractive_index_at_589_nm_by_polarisation": {"across c": 6.09, "along c": 4.97}, "birefringence_at_long_wavelengths": 0.045, "birefringence_at_589_nm": 1.114, "abbe_number": null, "onset_of_direct_absorption_at_1_per_μm_eV": 0.92, "onset_above_band_gap_eV": 0.21, "onset_of_direct_absorption_at_10_per_μm_eV": 1.78, "direct_absorption_at_589_nm_per_μm": 41, "efficiency_of_an_ideal_solar_cell_0.5_μm_thick_by_direct_absorption_percent": 20.7}, "ground_state": {"method": "r²SCAN", "program": "dft", "energy_above_hull_meV_per_atom": 111, "magnetic_order": "none"}, "notes_on_the_results": {"notes": ["Every transition is moved up by 0.35 eV, which makes the least direct gap 0.71 eV, as in HSE06. That is also its band gap.", "The transition across r²SCAN's least direct gap, at Γ, is allowed: its Kane energy 2|p|²/m is 1.03 eV, as a mean over polarisations (0.00 across c and 3.1 along c).", "Some polarisation reaches 1 per μm at 0.76 eV, and at 0.94 eV all of them do, a spread of 0.18 eV. By axis, it is first reached at 0.94 eV across c and 0.76 eV along c.", "Up to 8 eV, the mean ε₂, smoothed by 0.1 eV, has peaks of 28 at 3.0 eV and 18 at 4.8 eV.", "Light of 589 nm lies above the direct gap, so the index there is the real part of a complex one, which we haven't tested and which can change fast with the wavelength. The mean index doesn't rise from 656 nm to 486, where it is 5.56 and 4.62, so it has no Abbe number.", "Sunlight (AM1.5G) offers 60.3 mA/cm² above the band gap of 0.71 eV, of which a film 500 nm thick on a mirror, with no reflection at its front, absorbs 52.6. With only the radiative loss of a perfect absorber with that gap, a film's efficiency would be 20.7%."]}, "run_times": {"this_property": ["HSE06 single point with band energies (12 atoms, 75 k-points, bands at 3 k-points): 49 s on 16 vCPUs (AMD EPYC).", "r²SCAN single point with independent-particle optics (12 atoms, 147 k-points, 205 bands, k·p interpolation between the k-points): 2.7 min on 4 vCPUs (AMD EPYC).", "r²SCAN single point with independent-particle optics (12 atoms, 147 k-points, 1 k-point for the optics, 56 empty bands): 52 s on 4 vCPUs (AMD EPYC).", "Together these used 27 vCPU-minutes."]}}